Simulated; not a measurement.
{"formula": "Ru2ZnAl3", "space_group": "P4/mmm", "property": "relaxed structure and formation energy", "method": {"name": "r²SCAN", "program": "dft", "known_error": "On alloys and other crystals with few anions or none in our tests, it missed measured formation enthalpies by 0.05 eV per atom and volumes by 1.5% on average. Its competing phases and elements may have used any of our builds. Put on one zero, their energies agreed within 0.13 meV per atom in nine of ten, but about one magnetic run in fifty ended in another state."}, "notes": ["A learned potential took the relaxation's first steps, and DFT finished it. No distortion of lower symmetry was looked for, except any that an order of spins or orbitals brings, so the crystal may be unstable against one.", "The hull is built from a list of measured and predicted phases of these elements, in the same method. Most of those were relaxed by a learned potential and then loosely by DFT, which in a few left the potential's cell as it was.", "In our tests the cohesive energies of 22 transition metals missed by 0.4 eV per atom on average, and a compound carries its elements' errors in proportion.", "The states at the Fermi level are averaged over about 0.1 eV.", "A label such as Al1 counts that element's sites, in the structure's order.", "The formation energy is relative to hcp Ru, hcp Zn and fcc Al.", "Our list of phases has no other structure of this formula, so none was compared."], "structure": {"cell": {"a": 3.101, "c": 8.515}, "sites": [["Ru", "2g", 0, 0, 0.3243], ["Zn", "1a", 0, 0, 0], ["Al", "1d", 0.5, 0.5, 0.5], ["Al", "2h", 0.5, 0.5, 0.1791]], "relaxed_in": "r²SCAN", "before_relaxation": {"source": "a calculated one from the Alexandria database", "space_group": "P4/mmm", "cell": {"a": 3.137, "c": 8.538}, "sites": [["Ru", "2g", 0, 0, 0.3239], ["Zn", "1a", 0, 0, 0], ["Al", "1d", 0.5, 0.5, 0.5], ["Al", "2h", 0.5, 0.5, 0.1782]]}}, "values": {"formation_energy_eV_per_atom": -0.586, "energy_above_hull_meV_per_atom": 64, "cohesive_energy_eV_per_atom": 4.73, "band_gap_eV": 0.0, "states_at_fermi_level_per_eV_per_atom": 0.24, "unenhanced_sommerfeld_coefficient_mJ_per_K2_per_mol_of_atoms": 0.56, "density_g_per_cm3": 7.06, "volume_Å3_per_atom": 13.65, "magnetic_order": "none", "dimensions_of_bonding": 3, "is_polar": false, "nearest_neighbours_Å": {"Ru–Al": 2.52, "Zn–Al": 2.67}, "neighbours": {"Ru": "8 Al (4 at 2.52 and 4 at 2.65 Å), 1 Zn at 2.76 Å and 5 Ru (1 at 2.99 and 4 at 3.10 Å)", "Zn": "8 Al at 2.67 Å, 2 Ru at 2.76 Å and 4 Zn at 3.10 Å", "Al1": "8 Ru at 2.65 Å and 6 Al (2 at 2.73 and 4 at 3.10 Å)", "Al2": "4 Ru at 2.52 Å, 4 Zn at 2.67 Å and 6 Al (1 at 2.73, 1 at 3.05 and 4 at 3.10 Å)"}, "lowest_mixture_of_other_formulas": [{"formula": "RuAl2", "space_group": "Fddd", "share_of_atoms": 0.477, "formation_energy_eV_per_atom": -0.769, "structure_is_from": "the Materials Project"}, {"formula": "Ru5ZnAl6", "space_group": "Immm", "share_of_atoms": 0.364, "formation_energy_eV_per_atom": -0.709, "structure_is_from": "Alexandria"}, {"formula": "RuZn6", "space_group": "Fm-3m", "share_of_atoms": 0.159, "formation_energy_eV_per_atom": -0.162, "structure_is_from": "OQMD"}], "energy_above_that_mixture_meV_per_atom": 64}, "notes_on_the_results": {"notes": ["No lower state came from starting with parallel spins."]}, "run_times": {"relaxation_and_ground_state": ["The learned potential PET-MAD, first guess at the structure, which DFT may not use (6 atoms): 17 s on 4 vCPUs (AMD EPYC).", "r²SCAN single point, 5 runs (6 atoms): from 5 s (384 k-points, light settings) to 10 s (968 k-points) on 4 vCPUs (AMD EPYC), summing to 38 s.", "r²SCAN relaxation (6 atoms, 432 k-points, 6 steps): 11 s on 4 vCPUs (AMD EPYC).", "r²SCAN relaxation (6 atoms, 968 k-points, 4 steps): 8 s on 16 vCPUs (AMD EPYC).", "r²SCAN single point with band energies (6 atoms, 588 k-points, bands at 247 k-points): 13 s on 4 vCPUs (AMD EPYC).", "Together these used 7.4 vCPU-minutes."]}}